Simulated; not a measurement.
{"series": "Binding of L, with a charge of 0, to give Cr(III) with 2 × L, at a net charge of +3", "what_changes": "the ligand L", "about": "These values are gathered from the members' own records, and the series may have further members that aren't given here. A pair of members is compared in the methods that have both. The methods disagree on it if two put it in opposite orders, each by more than any stated margin, and it's otherwise too close to tell if one is within that margin. Signs are counted likewise. A percentage is null where the mean size is within the margin. Agreement between methods doesn't show that they're right.", "quantities": [{"quantity": "log₁₀ K of binding, with 12 outer waters", "methods_and_checks": ["Single points in def2-TZVPD and SMD water, with any CCSD(T) in a local approximation (DLPNO) and near its basis limit, on B3LYP-D4's structures and vibrations of the lowest forms that a learned potential proposed, at 25 °C. Any CCSD(T) has ωB97M-V's outer waters. All methods share their arrangements, which scatter by about 6 kJ/mol a solute, so small differences between members may be chance. Against 553 binding constants that were measured, or follow from measured constants, ωB97M-V's values with 12 outer waters were 2.5 powers of ten off on average (50% of their mean size), with a mean error of +1.8. The other methods' average misses were: PBE0-D3(BJ) 3.3, r²SCAN-D4 2.9, CCSD(T) 2.5 (on 131). Between like-charged cases that differ only in the ion or the ligand, the 2741 changes were off by 67% of their measured mean size, and 92% of the 1754 of a power of ten or more had the right sign. Within one oxidation state, the 2708 changes were off by 67% of their measured mean size, and 92% of the 1736 of a power of ten or more had the right sign. The check of ωB97M-V, whose marks were 2 powers of ten, 50% and 85%, was missed."], "members": [{"member": "1,2,4-triazole, as C₂H₃N₃", "note": "[Cr(C₂H₃N₃)(H₂O)₅]³⁺ + C₂H₃N₃ ⇌ [Cr(C₂H₃N₃)₂(H₂O)₄]³⁺ + H₂O.", "ωB97M-V": 1.8, "PBE0-D3(BJ)": 1.7, "r²SCAN-D4": 1.5}, {"member": "ammonia, as NH₃", "note": "[Cr(NH₃)(H₂O)₅]³⁺ + NH₃ ⇌ [Cr(NH₃)₂(H₂O)₄]³⁺ + H₂O.", "ωB97M-V": 4.1, "PBE0-D3(BJ)": 4.5, "r²SCAN-D4": 3.9}, {"member": "ethanolamine, as C₂H₇NO", "note": "[Cr(C₂H₈NO)(OH)(H₂O)₄]³⁺ + C₂H₇NO ⇌ [Cr(C₂H₇NO)(C₂H₈NO)(OH)(H₂O)₂]³⁺ + 2 H₂O.", "ωB97M-V": 6.2, "PBE0-D3(BJ)": 7.5, "r²SCAN-D4": 6.2}, {"member": "ethylenediamine, as C₂H₈N₂", "note": "[Cr(C₂H₈N₂)(H₂O)₄]³⁺ + C₂H₈N₂ ⇌ [Cr(C₂H₈N₂)₂(H₂O)₂]³⁺ + 2 H₂O. Its record lists a doubt.", "ωB97M-V": 10.9, "PBE0-D3(BJ)": 11.0, "r²SCAN-D4": 9.3}, {"member": "hydroxylamine, as NH₂OH", "note": "[Cr(NH₂OH)(H₂O)₅]³⁺ + NH₂OH ⇌ [Cr(NH₂OH)₂(H₂O)₄]³⁺ + H₂O.", "ωB97M-V": 4.1, "PBE0-D3(BJ)": 5.7, "r²SCAN-D4": 5.4}, {"member": "imidazole, as C₃H₄N₂", "note": "[Cr(C₃H₄N₂)(H₂O)₅]³⁺ + C₃H₄N₂ ⇌ [Cr(C₃H₄N₂)₂(H₂O)₄]³⁺ + H₂O.", "ωB97M-V": 4.4, "PBE0-D3(BJ)": 4.3, "r²SCAN-D4": 3.7}, {"member": "pyrazole, as C₃H₄N₂", "note": "[Cr(C₃H₄N₂)(H₂O)₅]³⁺ + C₃H₄N₂ ⇌ [Cr(C₃H₄N₂)₂(H₂O)₄]³⁺ + H₂O.", "ωB97M-V": 4.1, "PBE0-D3(BJ)": 4.0, "r²SCAN-D4": 3.6}], "agreement": {"margin": 0.5, "all methods": {"on_each_member's_sign": {"agree": 7, "disagree": 0}, "on_each_pair's_order": {"agree": 15, "disagree": 0, "too_close_to_tell": 6}}, "PBE0-D3(BJ) against ωB97M-V": {"on_each_member's_sign": {"agree": 7, "disagree": 0}, "on_each_pair's_order": {"agree": 15, "disagree": 0, "too_close_to_tell": 6}, "mean_difference": 0.443, "mean_absolute_difference_as_percent_of_the_mean_size": 10.4, "mean_absolute_difference_in_changes_between_members_as_percent_of_their_mean_size": 26.4}, "r²SCAN-D4 against ωB97M-V": {"on_each_member's_sign": {"agree": 7, "disagree": 0}, "on_each_pair's_order": {"agree": 15, "disagree": 0, "too_close_to_tell": 6}, "mean_difference": -0.286, "mean_absolute_difference_as_percent_of_the_mean_size": 12.9, "mean_absolute_difference_in_changes_between_members_as_percent_of_their_mean_size": 32.7}}}, {"quantity": "log₁₀ K of binding, with no outer waters", "methods_and_checks": ["Single points in def2-TZVPD and SMD water, with any CCSD(T) in a local approximation (DLPNO) and near its basis limit, on B3LYP-D4's structures and vibrations of the lowest forms that a learned potential proposed, at 25 °C. Each species' form was chosen by ωB97M-V, allowing for outer waters, and so needn't be its lowest without them, or in another method. Against 553 binding constants that were measured, or follow from measured constants, ωB97M-V's values with no outer waters were 9.3 powers of ten off on average (185% of their mean size), with a mean error of +9.3. The other methods' average misses were: PBE0-D3(BJ) 10.0, r²SCAN-D4 10.1, LC-ωPBE-D3(BJ) 10.4, CCSD(T) 9.1 (on 188). Between like-charged cases that differ only in the ion or the ligand, the 2741 changes were off by 121% of their measured mean size, and 93% of the 1754 of a power of ten or more had the right sign. Within one oxidation state, the 2708 changes were off by 120% of their measured mean size, and 93% of the 1736 of a power of ten or more had the right sign. The check of ωB97M-V, whose marks were 2 powers of ten, 50% and 85%, was missed."], "members": [{"member": "1,2,4-triazole, as C₂H₃N₃", "note": "[Cr(C₂H₃N₃)(H₂O)₅]³⁺ + C₂H₃N₃ ⇌ [Cr(C₂H₃N₃)₂(H₂O)₄]³⁺ + H₂O.", "ωB97M-V": 3.2, "PBE0-D3(BJ)": 4.4, "r²SCAN-D4": 4.0, "LC-ωPBE-D3(BJ)": 4.7}, {"member": "ammonia, as NH₃", "note": "[Cr(NH₃)(H₂O)₅]³⁺ + NH₃ ⇌ [Cr(NH₃)₂(H₂O)₄]³⁺ + H₂O.", "ωB97M-V": 7.1, "PBE0-D3(BJ)": 8.0, "r²SCAN-D4": 7.3, "LC-ωPBE-D3(BJ)": 8.3}, {"member": "ethanolamine, as C₂H₇NO", "note": "[Cr(C₂H₈NO)(OH)(H₂O)₄]³⁺ + C₂H₇NO ⇌ [Cr(C₂H₇NO)(C₂H₈NO)(OH)(H₂O)₂]³⁺ + 2 H₂O.", "ωB97M-V": 8.6, "PBE0-D3(BJ)": 9.4, "r²SCAN-D4": 8.7, "LC-ωPBE-D3(BJ)": 10.4}, {"member": "ethylenediamine, as C₂H₈N₂", "note": "[Cr(C₂H₈N₂)(H₂O)₄]³⁺ + C₂H₈N₂ ⇌ [Cr(C₂H₈N₂)₂(H₂O)₂]³⁺ + 2 H₂O. Its record lists a doubt.", "ωB97M-V": 15.9, "PBE0-D3(BJ)": 17.5, "r²SCAN-D4": 15.9, "LC-ωPBE-D3(BJ)": 18.9}, {"member": "hydroxylamine, as NH₂OH", "note": "[Cr(NH₂OH)(H₂O)₅]³⁺ + NH₂OH ⇌ [Cr(NH₂OH)₂(H₂O)₄]³⁺ + H₂O.", "ωB97M-V": 6.7, "PBE0-D3(BJ)": 7.8, "r²SCAN-D4": 8.3, "LC-ωPBE-D3(BJ)": 7.6}, {"member": "imidazole, as C₃H₄N₂", "note": "[Cr(C₃H₄N₂)(H₂O)₅]³⁺ + C₃H₄N₂ ⇌ [Cr(C₃H₄N₂)₂(H₂O)₄]³⁺ + H₂O.", "ωB97M-V": 6.9, "PBE0-D3(BJ)": 7.5, "r²SCAN-D4": 7.0, "LC-ωPBE-D3(BJ)": 8.5}, {"member": "pyrazole, as C₃H₄N₂", "note": "[Cr(C₃H₄N₂)(H₂O)₅]³⁺ + C₃H₄N₂ ⇌ [Cr(C₃H₄N₂)₂(H₂O)₄]³⁺ + H₂O.", "ωB97M-V": 3.7, "PBE0-D3(BJ)": 4.5, "r²SCAN-D4": 3.8, "LC-ωPBE-D3(BJ)": 5.1}], "agreement": {"margin": 0.5, "all methods": {"on_each_member's_sign": {"agree": 7, "disagree": 0}, "on_each_pair's_order": {"agree": 16, "disagree": 2, "too_close_to_tell": 3}}, "PBE0-D3(BJ) against ωB97M-V": {"on_each_member's_sign": {"agree": 7, "disagree": 0}, "on_each_pair's_order": {"agree": 17, "disagree": 0, "too_close_to_tell": 4}, "mean_difference": 1.0, "mean_absolute_difference_as_percent_of_the_mean_size": 13.4, "mean_absolute_difference_in_changes_between_members_as_percent_of_their_mean_size": 8.5}, "r²SCAN-D4 against ωB97M-V": {"on_each_member's_sign": {"agree": 7, "disagree": 0}, "on_each_pair's_order": {"agree": 16, "disagree": 0, "too_close_to_tell": 5}, "mean_difference": 0.414, "mean_absolute_difference_as_percent_of_the_mean_size": 5.6, "mean_absolute_difference_in_changes_between_members_as_percent_of_their_mean_size": 13.0}, "LC-ωPBE-D3(BJ) against ωB97M-V": {"on_each_member's_sign": {"agree": 7, "disagree": 0}, "on_each_pair's_order": {"agree": 17, "disagree": 0, "too_close_to_tell": 4}, "mean_difference": 1.63, "mean_absolute_difference_as_percent_of_the_mean_size": 21.9, "mean_absolute_difference_in_changes_between_members_as_percent_of_their_mean_size": 15.9}}}, {"quantity": "the product's shortest bond from the centre to that ligand, in Å", "methods_and_checks": ["B3LYP-D4 in C-PCM water, with no outer waters. Each species' form was chosen by ωB97M-V, allowing for outer waters, and so needn't be its lowest without them, or in another method."], "members": [{"member": "1,2,4-triazole, as C₂H₃N₃", "note": "In [Cr(C₂H₃N₃)₂(H₂O)₄]³⁺.", "B3LYP-D4": 2.022}, {"member": "ammonia, as NH₃", "note": "In [Cr(NH₃)₂(H₂O)₄]³⁺.", "B3LYP-D4": 2.046}, {"member": "ethanolamine, as C₂H₇NO", "note": "In [Cr(C₂H₇NO)(C₂H₈NO)(OH)(H₂O)₂]³⁺.", "B3LYP-D4": 2.056}, {"member": "ethylenediamine, as C₂H₈N₂", "note": "In [Cr(C₂H₈N₂)₂(H₂O)₂]³⁺.", "B3LYP-D4": 2.064}, {"member": "hydroxylamine, as NH₂OH", "note": "In [Cr(NH₂OH)₂(H₂O)₄]³⁺.", "B3LYP-D4": 1.919}, {"member": "imidazole, as C₃H₄N₂", "note": "In [Cr(C₃H₄N₂)₂(H₂O)₄]³⁺.", "B3LYP-D4": 2.009}, {"member": "pyrazole, as C₃H₄N₂", "note": "In [Cr(C₃H₄N₂)₂(H₂O)₄]³⁺.", "B3LYP-D4": 2.009}]}]}